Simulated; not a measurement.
{"formula": "NiAl0.233Sc0.767", "space_group": "Pm-3m", "property": "random alloy", "of": {"alloy": "NiAl1-xScx", "x": 0.767}, "method": {"name": "r²SCAN on a special quasirandom cell of 60 atoms, at 0 K and without the entropy of mixing", "program": "The DFT code, and icet 4.0 for the arrangement", "known_error": "We have no test on such alloys, and in our tests on eight alloys of two metals, the mixing energy missed the measured or fitted one by 17 meV per atom on average, and by 48 in Cu–Au."}, "notes": ["Neither end member was found to have moments, and the cell was calculated without spin.", "The distances are means over each shared site's 8 nearest atoms."], "values": {"mixing_energy_meV_per_atom": 20.3, "interaction_parameter_eV_per_shared_site": 0.227, "formation_energy_eV_per_atom": -0.495, "density_g_per_cm3": 5.63, "volume_Å3_per_atom": 14.67, "volume_above_vegards_law_percent": 0.4, "mean_nearest_neighbour_distances_Å": {"Ni–Al": 2.59, "Ni–Sc": 2.7}}, "structure": {"cell": {"a": 3.084}, "sites": [["Ni", "1a", 0, 0, 0], [{"Al": 0.233, "Sc": 0.767}, "1b", 0.5, 0.5, 0.5]], "relaxed_in": "r²SCAN", "starting_structure": "one between the relaxed NiAl and ScNi, both begun in the structure of NiAl, which is a measured one from the Crystallography Open Database"}, "ground_state": {"method": "r²SCAN", "program": "dft", "energy_above_hull_meV_per_atom": 63}, "notes_on_the_results": {"notes": ["Among measured and predicted phases the hull is of Sc2Ni3Al (P6_3/mmc) and ScNi (Pm-3m), and lies 43 meV per atom below the end members in this structure, from which the mixing energy is taken.", "The mixing energy takes the end members on the cell's own k-points, and would be 20.1 meV per atom with them on their usual meshes. In our tests on small cells of metals, the k-points left errors of up to 4 meV per atom in the mixing energy.", "The structure is the supercell's average, in NiAl's symmetry, and the atoms lie up to 0.24 Å from its sites. A learned potential took the relaxation's first steps, and DFT finished it.", "The formation energy is relative to ferromagnetic fcc Ni, fcc Al and hcp Sc (ferromagnetic in r²SCAN, unlike the real metal; the moments lower that metal by about 40 meV per Sc atom)."]}, "run_times": {"this_property": ["r²SCAN single point, 4 runs (2 atoms): from 3 s (500 k-points, spin-polarised) to 3 s (2,916 k-points, spin-polarised, light settings) on 4 vCPUs (Intel Xeon), summing to 12 s.", "r²SCAN relaxation, 2 runs (2 atoms, 5 steps): 4 s (3,456 k-points) and 5 s (9,826 k-points) on 4 vCPUs (Intel Xeon).", "r²SCAN single point with band energies (2 atoms, 2,048 k-points, bands at 288 k-points): 3 s on 4 vCPUs (Intel Xeon).", "The learned potential PET-OMat, first guess at the structure, which DFT may not use (2 atoms): 9 s on 4 vCPUs (AMD EPYC).", "r²SCAN single point, 12 runs: from 4 s (2 atoms, 13×13×13 k-mesh, light settings) to 40 s (2 atoms, 3,600 k-points) on 4 vCPUs (AMD EPYC), summing to 2.0 min.", "r²SCAN single point (60 atoms, 120 k-points): 3.8 min on 16 vCPUs (AMD EPYC).", "r²SCAN relaxation, 6 runs (2 atoms): from 5 s (1,024 k-points, 2 steps) to 12 s (6,912 k-points, 5 steps) on 4 vCPUs (AMD EPYC), summing to 55 s.", "r²SCAN relaxation (60 atoms, 48 k-points, 4 steps): 2.9 min on 16 vCPUs (AMD EPYC).", "r²SCAN single point with band energies (2 atoms, 1,372 k-points, bands at 231 k-points): 5 s on 4 vCPUs (AMD EPYC).", "The learned potential PET-MAD, relaxations of the shaken end members, with the choice of their supercell (60 atoms): 37 s on 4 vCPUs (AMD EPYC).", "icet and the learned potential PET-MAD, search for a special quasirandom structure, and its relaxation to start DFT from (60 atoms): 49 s on 4 vCPUs (AMD EPYC).", "Together these used 2.1 vCPU-hours.", "Its runs, timed or not, include those on its pure end members."]}}